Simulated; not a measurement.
{"property": "adsorption energy", "adsorbate": "CH2", "adsorbate_name": "methylene", "adsorbate_formula": "CH2", "surface": "bare RuAl(110)", "series": ["Adsorption of CHx on bare RuAl(110), changing the number of H", "Adsorption of CH2 on bare silicides and aluminides, changing the compound"], "definition": "The energy of the slab with one adsorbate, less those of the relaxed clean slab and the free adsorbate, so that a negative one means binding. It has no zero-point, thermal or spin–orbit term.", "method": "Plane-wave PAW DFT, with a dipole correction and Gaussian smearing of 0.2 eV, extrapolated to none. r²SCAN+rVV10 relaxed the slabs at a cutoff of 570 eV with a shifted 2×2 mesh, and their energies are single points with a Γ-centred 3×3 mesh. rev-vdW-DF2, vdW-DF2 and RPBE each relaxed the lowest structure and its references again, with no search of its own (so a looser form may be lower in it) and with the slab scaled to its own lattice, at 510 eV (570 for vdW-DF2). The free adsorbate is in a box, at Γ with 0.01 eV of smearing. The DFT code's cutoffs are the middle of a smooth edge, and its single points have its search for lower electronic states. The slab's runs have no spin, though r²SCAN+rVV10 would lower the clean one's free energy at this smearing by 0.04 eV by making it magnetic, which is probably an artefact.", "slab": "The slab was cut from the bulk crystal, with 4 atomic layers. The lowest 2 are held at the bulk's places. Its cell has 32 Ru and 32 Al, and one adsorbate on one side, which is 1.00 per nm².", "search": "The learned potential PET-MAD with D3 and another learned potential proposed poses from 208 starts and 24 further moves. DFT took a few steps in 10 trials, and went on to relax 3. The search was for the whole molecule, and didn't look for its reactions, whose products may lie much lower. Starts were put in contact, so a barrier may lie between the gas and a structure here.", "known_errors": "Against 21 measured energies of atoms, CH₃, CO and NO on late transition metals, most at a higher coverage than ours, r²SCAN+rVV10 failed our check. It missed them by 0.55 eV on average (23% of their mean), always binding too strongly, and changes between like cases by 0.14 eV (38%). The other methods' errors in the energies were 20% in rev-vdW-DF2, 8% in vdW-DF2 and 8% in RPBE. For CO and NO alone r²SCAN+rVV10's error was 51%, and it put CO on another site on 4 of 5 metals where it is measured on top. Against the RPA on its own structures, on Cu, Ru, Mo and TiN, r²SCAN+rVV10 bound molecules more strongly by 0.42 eV on average (44%, in 38 cases), and atoms and radicals by 0.45 eV (12%, in 17). rev-vdW-DF2 did so by 21% and 13%. In 70 random cases, two searches that were at least as thorough as this one differed by over 0.05 eV in five (by up to 1.2 eV, or about 50%), and in a sixth only one of them found a minimum with the molecule whole. So a lower structure is missed in a few per cent or more. In 25 cases, 1.3 to 2 times the area moved the energy by 0.02 eV on average (1%), and 0.19 at most. On ten metallic faces two more held layers moved CO's and O's energies by 0.06 eV on average (2%), and by 0.13 at most.", "adsorption_energy_eV": {"r²SCAN+rVV10": -4.38, "rev-vdW-DF2": -4.49, "vdW-DF2": -3.75, "RPBE": -3.93}, "agreement": "The 4 functionals agree on the sign. They span 0.74 eV, or 17% of r²SCAN+rVV10's value.", "in_r²SCAN+rVV10": {"geometry": {"about": "A bond here is a distance within 0.4 Å of the sum of two covalent radii, or 0.3 Å with H.", "binding": "Its C is bonded to 1 Al and 2 Ru of the surface, in a hollow with no atom of the next layer beneath it.", "bonds_to_the_surface": {"adsorbate C (which had bonds to 2 H) to surface Ru": {"ang": [2.09, 2.09], "bond_index_ICOBI": [0.66, 0.66]}, "adsorbate C (which had bonds to 2 H) to surface Al": {"ang": [2.19], "bond_index_ICOBI": [0.36]}}, "height_of_its_lowest_C_over_the_outermost_Al_and_Ru_ang": 1.45, "its_most_changed_bonds_free_and_adsorbed_ang": {"C–H": [[1.078, 1.11], [1.078, 1.097]]}, "angles_free_and_adsorbed_deg": {"at its bonded C": [[134.1], [104.3]]}, "largest_move_in_the_slab_but_for_H_ang": {"Ru": 0.1}, "shortest_distance_to_its_periodic_images_ang": 8.96}, "parts_of_the_energy_eV": {"straining_the_slab": 0.11, "straining_the_adsorbate": 0.39, "joining_the_two_in_those_shapes": -4.88}, "rVV10's_term_within_the_whole_eV": -0.15, "bader_charges_e": {"net_on_the_adsorbate's_atoms": -0.67, "at_its_closest_bonds_before_and_after": {"surface Ru": [-1.84, -1.36], "adsorbate C (which had bonds to 2 H)": [-0.17, -0.7], "surface Al": [1.72, 2.0]}}, "dipole_of_the_free_adsorbate_debye": 0.57, "work_function_clean_and_covered_eV": [4.82, 4.68], "d_band_centre_of_the_clean_site_from_the_fermi_level_eV": {"Ru": -0.92}, "moments_muB": {"free_adsorbate": 2.0, "clean_slab": 0.0, "slab_with_the_adsorbate": 0.0, "of_which_on_the_adsorbate_by_hirshfeld": 0.0}, "vibrations": {"about": "Harmonic and unscaled. The slab is fixed but for atoms bonded to the adsorbate (unless 6.5 or more times as heavy as their partner), so some modes are partly the slab's. The zero-point change is with all of it fixed. The adsorbed list has only modes with over 12% of their kinetic energy on the adsorbate. Modes against the surface are rough, and those under 100 cm⁻¹ aren't listed.", "free_per_cm": [3366, 3133, 1058], "adsorbed_per_cm": [3002, 2843, 1412, 767, 622, 513, 417, 358, 167], "change_of_zero_point_energy_on_adsorption_eV": 0.16}, "other_relaxed_structures": [{"binding": "Its C is bonded to 2 Al and 2 Ru of the surface.", "closest_bonds": ["adsorbate C (which had bonds to 2 H) to surface Ru, 2.34 Å", "adsorbate C (which had bonds to 2 H) to surface Al, 2.10 Å"], "energy_from_the_same_zero_eV": -3.75}], "structure": {"about": "In Å, from the slab's nearest atom, with z along the outward normal.", "cell_ang": [[11.907, 0.0, 0.0], [-5.954, 8.42, 0.0], [0.0, 0.0, 23.0]], "adsorbate": ["C 1.49 -0.52 1.36", "H 1.49 0.24 2.15", "H 1.49 -1.48 1.91"], "nearest_atoms_of_the_slab": ["Ru 0.00 0.00 0.00", "Ru 2.98 0.00 0.00", "Al 1.49 -2.13 -0.12", "Al 1.49 2.16 -0.13", "Al 1.49 0.01 -2.16", "Al 4.46 -2.12 -0.10", "Al -1.48 -2.12 -0.10", "Ru 2.96 -4.22 -0.11", "Ru 0.02 -4.23 -0.11", "Ru 0.01 -2.10 -2.19"]}}, "as_the_other_functionals_relaxed_it": {"rev-vdW-DF2": {"lattice_longer_by_percent": 0.5, "bond_from_its_C_to_Ru_ang": 2.1}, "vdW-DF2": {"lattice_longer_by_percent": 2.7, "binding": "Its C is bonded to 2 Ru of the surface.", "bond_from_its_C_to_Ru_ang": 2.12}, "RPBE": {"lattice_longer_by_percent": 1.5, "bond_from_its_C_to_Ru_ang": 2.11}}, "orbital_levels_from_the_vacuum_eV": {"about": "An empty level within 1.2 eV of the vacuum is left out.", "r²SCAN+rVV10": {"free_adsorbate": {"highest_filled": -6.16, "lowest_empty": -2.29}}}, "runs_below": "They are those on the slab with its adsorbate, and any that ran out of memory. The references' had like inputs, and are left out with their warnings. The first steps were stopped after six on purpose, which the DFT code can call a failure.", "run_times": ["relaxations with a learned potential, and not DFT (67 atoms): 20 s on one shared H100.", "search for poses with the learned potential PET-MAD-S 1.6.0 and D3 (67 atoms): 483 s on 16 vCPUs (AMD EPYC).", "r²SCAN+rVV10 first steps from several poses in the DFT code, 3 runs (67 atoms): 167 to 616 s each on 8 vCPUs (AMD EPYC, Intel Xeon).", "r²SCAN+rVV10 relaxation (67 atoms): 111 s on 8 vCPUs (AMD EPYC).", "r²SCAN+rVV10 forces at displaced structures, for vibrations, in the DFT code (67 atoms): 1,319 s on 8 vCPUs (Intel Xeon).", "r²SCAN+rVV10 single point, 2 runs (67 atoms): 236 to 373 s each on 8 vCPUs (AMD EPYC).", "rev-vdW-DF2 relaxation (67 atoms): 102 s on 8 vCPUs (Intel Xeon).", "rev-vdW-DF2 single point (67 atoms): 111 s on 8 vCPUs (Intel Xeon).", "vdW-DF2 relaxation (67 atoms): 148 s on 8 vCPUs (AMD EPYC).", "vdW-DF2 single point (67 atoms): 68 s on 8 vCPUs (AMD EPYC).", "RPBE relaxation (67 atoms): 60 s on 8 vCPUs (AMD EPYC).", "RPBE single point (67 atoms): 96 s on 8 vCPUs (Intel Xeon)."]}